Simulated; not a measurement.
{"formula": "CdInVF6", "space_group": "C2", "property": "relaxed structure and formation energy", "method": {"name": "r²SCAN+U (U = 1 eV on V)", "program": "dft", "known_error": "On oxides and halides with a U in our tests, it missed measured formation enthalpies by 0.03 eV per atom and volumes by 1% on average. Its competing phases and elements may have used any of our builds. Put on one zero, their energies agreed within 0.13 meV per atom in nine of ten, but about one magnetic run in fifty ended in another state."}, "notes": ["A learned potential took the relaxation's first steps, and DFT finished it. No distortion of lower symmetry was looked for, except any that an order of spins or orbitals brings, so the crystal may be unstable against one.", "The hull is built from a list of measured and predicted phases of these elements, in the same method. Most of those were relaxed by a learned potential and then loosely by DFT, which in a few left the potential's cell as it was.", "The energies of the metals with a U, and of O₂, F₂ and Cl₂, each have a shift that is fitted to measured formation enthalpies.", "In our tests on fluorides of Cr and Co, the method favoured the metal's higher valence by about 0.2 eV per metal atom, which bears on the energy above the hull.", "A label such as F1 counts that element's sites, in the structure's order.", "The crystal's structure is within 0.1 Å of space group P312.", "The formation energy is relative to hcp Cd, tetragonal In, V's fitted energy and F₂'s fitted energy.", "Our list of phases has no other structure of this formula, so none was compared.", "In our tests on five chlorides and bromides, the gap in r²SCAN with a U was up to 1.5 eV too narrow. We have tested no fluoride, whose gap may be several eV too narrow.", "r²SCAN+U can choose the wrong magnetic order, or give one to a crystal that really has none.", "With a U, an order of the d orbitals can distort a crystal far more than it really does."], "caution": "Some of these results are doubtful; see the notes after them.", "values": {"formation_energy_eV_per_atom": -2.609, "energy_above_hull_meV_per_atom": 68, "band_gap_eV": 1.64, "gap_is_direct": true, "least_direct_gap_eV": 1.64, "density_g_per_cm3": 4.17, "volume_Å3_per_atom": 17.37, "magnetic_order": "ferromagnetic", "kind_of_order_is_decided_in_this_method": false, "net_moment_μB_per_formula_unit": 2.0, "dimensions_of_bonding": 3, "is_polar": false, "nearest_neighbours_Å": {"V–F": 1.94, "Cd–F": 2.23, "In–F": 2.7}, "neighbours": {"Cd": "6 F (2 at 2.23 and 4 at 2.24 Å) [CdF₆ octahedron, angles 71 to 100°]", "In": "6 F (2 at 2.70, 2 at 2.74 and 2 at 2.78 Å) [InF₆ octahedron, angles 86 to 102°]", "V": "6 F (2 at 1.94 and 4 at 1.96 Å) [VF₆ octahedron, angles 83 to 94°]", "F1": "1 V at 1.96 Å, 1 Cd at 2.23 Å (V–F–Cd 103°) and 1 In at 2.74 Å", "F2": "1 V at 1.94 Å, 1 Cd at 2.24 Å (V–F–Cd 103°) and 1 In at 2.78 Å", "F3": "1 V at 1.96 Å, 1 Cd at 2.24 Å (V–F–Cd 103°) and 1 In at 2.70 Å"}, "shortest_distances_of_other_pairs_Å": {"Cd–V": 3.28}, "lowest_mixture_of_other_formulas": [{"formula": "InVF4", "space_group": "C2/c", "share_of_atoms": 0.667, "formation_energy_eV_per_atom": -2.761, "structure_is_from": "Alexandria"}, {"formula": "CdF2", "space_group": "Fm-3m", "share_of_atoms": 0.333, "formation_energy_eV_per_atom": -2.509, "structure_is_from": "the Materials Project"}], "energy_above_that_mixture_meV_per_atom": 68}, "structure": {"cell": {"a": 5.666, "b": 9.898, "c": 5.575, "beta": 90.08}, "sites": [["Cd", "2a", 0, 0, 0], ["In", "2b", 0, 0.3312, 0.5], ["V", "2a", 0, 0.6682, 0], ["F", "4c", 0.1178, 0.8163, 0.1995], ["F", "4c", 0.1604, 0.5347, 0.1969], ["F", "4c", 0.2104, 0.159, 0.1915]], "relaxed_in": "r²SCAN+U (U = 1 eV on V)", "before_relaxation": {"source": "a calculated one from the Alexandria database", "space_group": "P312", "cell": {"a": 5.814, "c": 5.554}, "sites": [["Cd", "1a", 0, 0, 0], ["In", "1d", "1/3", "2/3", 0.5], ["V", "1e", "2/3", "1/3", 0], ["F", "6l", 0.3698, 0.062, 0.8013]]}}, "notes_on_the_results": {"notes": ["The lowest orders that were compared lie within 1 meV per magnetic atom of each other, so in this method the crystal would order only below about 10 K, if at all, unless other pairs of spins couple more strongly.", "The crystal's relaxation began in space group P312 with 9 atoms in the primitive cell, and didn't keep that symmetry.", "Through its 6 F, Cd shares edges with 3 V, and corners with 6 In. Through its 6 F, In shares corners with 6 Cd and 6 V. Through its 6 F, V shares edges with 3 Cd, and corners with 6 In.", "The magnetic order is undecided, since the lowest states are too close to rank with confidence.", "The gap depends on the order: in r²SCAN+U and on the same k-points, another state, with opposed spins and no net moment, has a gap that is 0.12 eV wider.", "Occupations of the d shells' natural orbitals, out of 1 for each spin, with U = 1 eV on V: V, majority 0.99 × 2, 0.20 × 2, 0.12 and minority 0.18 × 2, 0.09, 0.07 × 2.", "The electrons with a U may settle in several states, and this is the lowest that a search found in this cell. The orbitals with a U have less symmetry than the starting structure, and the atoms were free to follow.", "The band gap is direct, at the zone-boundary point k = (0, 1, 0.5). Both edges of the gap belong to the majority spin. Here k is in the reciprocal axes of the conventional cell."]}, "run_times": {"relaxation_and_ground_state": ["The learned potential PET-OMat, first guess at the structure, which DFT may not use (9 atoms): 7 s on 4 vCPUs (AMD EPYC).", "r²SCAN+U single point (9 atoms, 4×4×4 k-mesh, spin-polarised): 22 s on 4 vCPUs (Intel Xeon).", "r²SCAN+U search for the lowest filling of the orbitals, 3 runs (9 atoms, 3×3×3 k-mesh, spin-polarised, light settings): 18 s to 2.5 min each on 4 vCPUs (Intel Xeon), summing to 4.8 min.", "r²SCAN+U single point, 18 runs: from 14 s (9 atoms, 60 k-points, spin-polarised) to 49 s (18 atoms, 24 k-points, spin-polarised, light settings) on 4 vCPUs, summing to 8.5 min.", "r²SCAN+U relaxation (9 atoms, 4×4×4 k-mesh, spin-polarised, 10 steps): 89 s on 4 vCPUs (Intel Xeon).", "r²SCAN+U relaxation, 5 runs (spin-polarised): from 16 s (9 atoms, 60 k-points, 3 steps) to 52 s (18 atoms, 144 k-points, 2 steps) on 16 vCPUs (Intel Xeon), summing to 2.9 min.", "r²SCAN+U single point with band energies, 3 runs (9 atoms, 288 k-points, spin-polarised): from 21 s (bands at 45 k-points) to 40 s (bands at 136 k-points) on 16 vCPUs (Intel Xeon), summing to 87 s.", "Together these used 2.2 vCPU-hours."]}}